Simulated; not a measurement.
{"formula": "K4B10O15(OH)4", "space_group": "C2/c", "property": "relaxed structure and formation energy", "method": {"name": "r²SCAN", "program": "dft", "known_error": "On oxides and halides in our tests, it missed measured formation enthalpies by 0.07 eV per atom and volumes by 1% on average. Its competing phases and elements may have used any of our builds. Put on one zero, their energies agreed within 0.13 meV per atom in nine of ten, but about one magnetic run in fifty ended in another state."}, "notes": ["A learned potential took the relaxation's first steps, and DFT finished it. No distortion of lower symmetry was looked for, except any that an order of spins or orbitals brings, so the crystal may be unstable against one.", "The hull is built from a list of measured and predicted phases of these elements, in the same method. Most of those were relaxed by a learned potential and then loosely by DFT, which in a few left the potential's cell as it was.", "A label such as K1 counts that element's sites, in the structure's order.", "The formation energy is relative to bcc K, H₂ molecules, α-rhombohedral B and O₂ molecules.", "Our list of phases has no other structure of this formula, so none was compared.", "The gap in r²SCAN is typically 20 to 30% too narrow, by our tests."], "values": {"formation_energy_eV_per_atom": -2.347, "energy_above_hull_meV_per_atom": 0, "cohesive_energy_eV_per_atom": 5.82, "band_gap_eV": 5.84, "gap_is_direct": true, "least_direct_gap_eV": 5.84, "density_g_per_cm3": 2.34, "volume_Å3_per_atom": 11.0, "magnetic_order": "none", "dimensions_of_bonding": 3, "is_polar": false, "nearest_neighbours_Å": {"H–O": 0.98, "B–O": 1.35, "K–O": 2.69}, "neighbours": {"K1": "11 O at 2.81 to 3.45 Å [2 more O at 3.78 to 3.82 Å]", "K2": "8 O (7 at 2.69 to 2.96 and 1 at 3.49 Å) [2 more O at 3.60 to 3.64 Å]", "H1": "1 O at 0.98 Å, facing 1 O at 1.81 Å (O–H···O 161°)", "H2": "1 O at 0.99 Å, facing 1 O at 1.70 Å (O–H···O 170°)", "B1 and B4": "4 O at 1.45 to 1.51 Å", "B2, B3 and B5": "3 O at 1.35 to 1.41 Å", "O1": "2 B at 1.45 Å (110° apart)", "O2, O3, O4 and O10": "2 B at 1.35 to 1.51 Å (121 to 125° apart) and 2 K at 2.76 to 2.96 Å", "O5": "1 H at 0.98 Å, 1 B at 1.45 Å and 3 K (1 at 2.79, 1 at 2.83 and 1 at 3.45 Å)", "O6": "2 B at 1.37 and 1.51 Å (118° apart) and 2 K at 3.19 and 3.49 Å", "O7": "2 B at 1.38 and 1.46 Å (120° apart) and 2 K at 2.69 and 3.07 Å", "O8": "2 B at 1.39 and 1.41 Å (118° apart) and 2 K at 2.74 and 3.44 Å", "O9": "1 H at 0.99 Å, 1 B at 1.37 Å and 2 K at 2.83 and 2.89 Å"}, "shortest_distances_of_other_pairs_Å": {"K–B": 3.26, "K–K": 3.48}, "lowest_mixture_of_other_formulas": [{"formula": "K2B6O9(OH)2", "space_group": "P2_1/c", "share_of_atoms": 0.568, "formation_energy_eV_per_atom": -2.377, "structure_is_from": "the Materials Project"}, {"formula": "K2B4O5(OH)4", "space_group": "Pbcn", "share_of_atoms": 0.257, "formation_energy_eV_per_atom": -2.104}, {"formula": "K2B4O7", "space_group": "P-1", "share_of_atoms": 0.176, "formation_energy_eV_per_atom": -2.569, "structure_is_from": "the Materials Project"}], "energy_above_that_mixture_meV_per_atom": -6}, "measured": ["Measured at an unlisted temperature: a = 18.077 Å, b = 6.857 Å, c = 13.266 Å and β = 95.27° (Zhang et al., Crystal Growth & Design, 2004; COD 4505059). The relaxed volume is 0.6% smaller. In the measured cell, the relaxed fractional coordinates put every atom but H within 0.04 Å of its measured place, and every H within 0.16 Å. A measured place of H is often rough, above all where it was found with X-rays, which hardly see H and put it too near the atom that it is bonded to.", "Measured: volume 11.06 Å³/atom (293 K, diffraction)."], "structure": {"cell": {"a": 18.021, "b": 6.852, "c": 13.239, "beta": 95.19}, "sites": [["K", "8f", 0.0611, 0.1333, 0.4326], ["K", "8f", 0.2162, 0.3907, 0.347], ["H", "8f", 0.0625, 0.3428, 0.2239], ["H", "8f", 0.1684, 0.0912, 0.8451], ["B", "8f", 0.036, 0.34, 0.83], ["B", "8f", 0.0828, 0.1569, 0.6879], ["B", "8f", 0.109, 0.3909, 0.9977], ["B", "8f", 0.1303, 0.1645, 0.1453], ["B", "8f", 0.2259, 0.4038, 0.0993], ["O", "4e", 0, 0.5392, 0.25], ["O", "8f", 0.019, 0.2063, 0.6299], ["O", "8f", 0.0731, 0.4598, 0.9104], ["O", "8f", 0.0887, 0.2327, 0.0495], ["O", "8f", 0.0939, 0.2267, 0.233], ["O", "8f", 0.0957, 0.2191, 0.7866], ["O", "8f", 0.136, 0.0474, 0.6455], ["O", "8f", 0.1739, 0.4949, 0.0317], ["O", "8f", 0.2049, 0.0123, 0.8883], ["O", "8f", 0.2089, 0.2414, 0.1503]], "relaxed_in": "r²SCAN", "before_relaxation": {"source": "a measured one from the Crystallography Open Database", "space_group": "C2/c", "cell": {"a": 18.077, "b": 6.857, "c": 13.266, "beta": 95.27}, "sites": [["K", "8f", 0.0613, 0.1348, 0.433], ["K", "8f", 0.2161, 0.3944, 0.3472], ["H", "8f", 0.0648, 0.33, 0.2226], ["H", "8f", 0.1741, 0.079, 0.8518], ["B", "8f", 0.0356, 0.3384, 0.83], ["B", "8f", 0.0831, 0.1566, 0.6887], ["B", "8f", 0.1081, 0.3893, 0.9976], ["B", "8f", 0.1302, 0.165, 0.1454], ["B", "8f", 0.2248, 0.4052, 0.0992], ["O", "4e", 0, 0.5405, 0.25], ["O", "8f", 0.0192, 0.2044, 0.6303], ["O", "8f", 0.0722, 0.4585, 0.9106], ["O", "8f", 0.0885, 0.2308, 0.0494], ["O", "8f", 0.0938, 0.2273, 0.2328], ["O", "8f", 0.0956, 0.2181, 0.7872], ["O", "8f", 0.1365, 0.0469, 0.6466], ["O", "8f", 0.1728, 0.4948, 0.0313], ["O", "8f", 0.2066, 0.0091, 0.8883], ["O", "8f", 0.2083, 0.243, 0.1503]]}}, "notes_on_the_results": {"notes": ["Through its 3 to 4 O, each B shares corners with 2 to 4 B (B–O–B 110 to 125°). That count leaves out K.", "The relaxed crystal is itself among the listed phases, one from the Materials Project, and the Materials Project or the COD lists a sample in its space group.", "No moments survive from a start with parallel spins.", "The band gap is direct, at Γ. The valence bands are as high at the zone-boundary point k = (1, 0, 0), to within 0.01 eV. Here k is in the reciprocal axes of the conventional cell."]}, "run_times": {"relaxation_and_ground_state": ["The learned potential PET-MAD, first guess at the structure, which DFT may not use (74 atoms): 25 s on 4 vCPUs (AMD EPYC).", "r²SCAN single point, 2 runs (74 atoms): 18 s (15 k-points, spin-polarised) and 19 s (48 k-points) on 16 vCPUs (AMD EPYC).", "r²SCAN relaxation (74 atoms, 15 k-points, 6 steps): 19 s on 16 vCPUs (AMD EPYC).", "r²SCAN single point with band energies, 2 runs (74 atoms, 15 k-points): 15 s (bands at 10 k-points) and 29 s (bands at 50 k-points) on 16 vCPUs (AMD EPYC).", "Together these used 28 vCPU-minutes."]}}